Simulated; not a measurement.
{"formula": "HfTiMoPt", "space_group": "F-43m", "property": "plasma frequency and Fermi velocity", "method": {"name": "r²SCAN", "program": "The DFT code and BoltzTraP2 26.3.1", "known_error": "In our tests on 28 metals, its plasma frequencies missed the measured ones by 13% in the median and were mostly too high, most of all in the magnets Fe and FeSn, at 1.7 and 2.6 times the measured."}, "notes": ["BoltzTraP2 interpolated the bands from 1661 irreducible k-points. The sums over the Fermi surface are at 300 K, without spin–orbit coupling. The plasma frequency is Drude's, unscreened. All electrons are taken to have one mean free path λ, which isn't calculated. Correlations that make electrons heavier are left out."], "structure": {"cell": {"a": 6.427}, "sites": [["Hf", "4a", 0, 0, 0], ["Ti", "4b", 0.5, 0.5, 0.5], ["Mo", "4c", 0.25, 0.25, 0.25], ["Pt", "4d", 0.75, 0.75, 0.75]], "relaxed_in": "r²SCAN", "starting_structure": "a calculated one from the Alexandria database"}, "values": {"plasma_frequency_eV": 3.01, "rms_fermi_velocity_1e5_m_per_s": 3.93, "resistivity_times_mean_free_path_1e-16_ohm_m2": 23.0}, "ground_state": {"method": "r²SCAN", "program": "dft", "energy_above_hull_meV_per_atom": 52, "magnetic_order": "none"}, "notes_on_the_results": {"notes": ["On their own k-mesh, these sums have 0.37 states per eV and atom at the Fermi level."]}, "run_times": {"this_property": ["r²SCAN single point with band energies, 8 runs (4 atoms, 9×9×9 k-mesh): from 9 s (bands at 47 k-points) to 19 s (bands at 320 k-points) on 4 vCPUs (AMD EPYC), summing to 2.1 min.", "r²SCAN single point with band energies (4 atoms, 9×9×9 k-mesh, bands at 1,661 k-points): 13 s on 16 vCPUs (AMD EPYC).", "BoltzTraP2, band interpolation and Boltzmann transport, 5 runs (4 atoms, 4 bands): from 5 s (47 irreducible k-points) to 49 s (1,661 irreducible k-points) on 4 vCPUs (AMD EPYC), summing to 75 s.", "Together these used 17 vCPU-minutes."]}}